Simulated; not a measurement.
{"formula": "Hf4AuC2", "space_group": "Cmcm", "property": "optical response and colour of a metal", "method": {"name": "r²SCAN", "program": "dft", "known_error": "In our tests on 21 metals, its reflectance near 633 nm missed the measured one by 4 percentage points in the median, but by 19 to 28 in copper, TiN and AuAl₂, and in an earlier test by 38 in VN."}, "notes": ["The spectrum is that of independent particles, without local fields or spin–orbit coupling. The free electrons' damping isn't calculated, but taken as 0.1 eV. The transitions between bands are smeared by 0.1 eV, and their lifetimes, which would smooth peaks and dips, are left out.", "A reflectance is a flat surface's at normal incidence, and the colour is that of its mirror reflection in daylight. They and ε are means over polarisations. The film is free-standing and has that mean ε, and the sunlight is AM1.5G. The sphere is far smaller than the wavelength, and a value for a range is a mean over photon energy.", "The lowest plasmon is taken as the first energy at which ε₁ rises through zero with an ε₂ under 2, or under 5 if that zero is sharp. The strongest peak of energy loss can lie far higher. Over 8 eV ε₁ often grazes zero, so the plasmon can be many eV wide, and another zero could have counted. Its energy hasn't been tested against measurement."], "values": {"unscreened_plasma_energy_of_free_electrons_eV": 3.35, "least_unscreened_plasma_energy_over_polarisations_eV": 2.23, "polarisation_of_plasmon_and_onset": "along a", "lowest_plasmon_eV": 15.95, "interband_onset_eV": null, "reflectance_percent": {"450 nm": 38, "550 nm": 39, "633 nm": 49, "650 nm": 50}, "permittivity_at_633_nm": {"ε1": -0.91, "ε2": 12}, "interband_ε2": {"0.5 eV": 44, "0.75 eV": 34, "1 eV": 26, "1.25 eV": 23, "1.5 eV": 21, "2 eV": 11, "3 eV": 9.2, "5 eV": 8.0}, "plasmonic_quality_−ε1/ε2_at_633_nm": 0.08, "colour_CIELAB": {"L*": 70, "a*": 7, "b*": 3, "C*": 8}, "sunlight_absorbed_by_an_opaque_piece_percent": 49, "daylight_through_a_10_nm_film_percent": 41, "width_of_hyperbolic_range_eV": 0.0, "absorption_of_a_small_sphere_in_water_um2_per_um3": {"400 to 700 nm": 19, "700 to 1350 nm": 6.2}, "mean_interband_ε2_from_800_to_2500_nm": 29}, "structure": {"cell": {"a": 3.358, "b": 11.298, "c": 11.875}, "sites": [["Hf", "4a", 0, 0, 0], ["Hf", "4c", 0, 0.4203, 0.25], ["Hf", "8f", 0, 0.2619, 0.6066], ["Au", "4c", 0, 0.1096, 0.25], ["C", "8f", 0, 0.3643, 0.058]], "relaxed_in": "r²SCAN", "starting_structure": "a calculated one from the Alexandria database"}, "ground_state": {"method": "r²SCAN", "program": "dft", "energy_above_hull_meV_per_atom": 41, "magnetic_order": "none"}, "notes_on_the_results": {"notes": ["The free electrons' plasma energy is 3.35 eV (4.6 along a, 2.7 along b and 2.2 along c). The plasmon is given for light polarised along a, where the crystal conducts best. That polarisation's ε₁ first rises through zero at 2.33 eV, but with an ε₂ of 8.7 that is too damped to count as a plasmon. The lowest zero that is sharp, or has little loss, is the plasmon at 15.95 eV.", "For light polarised along a, the ε₂ of the transitions between bands is already over 1 at 0.3 eV, the lowest energy that is looked at, so no onset is given. A clear window, in which it stays under 1 just above the plasmon, is looked for only where the plasmon lies under 5 eV.", "At 633 nm, by axis, ε is −4.3 + 11i along a, −2.3 + 11i along b and 3.9 + 14i along c. Depending on the polarisation, it reflects 54% along a, 49% along b and 43% along c, a contrast of 11 points.", "The absorption of a small sphere of it in water has no strong, clear peak between 0.5 and 5 eV, but rises to 40 μm² per μm³ by 5 eV. The sphere's plasmon needs ε₁ near −3.5 and a small ε₂.", "From 0.45 eV to 2.33 eV, ε₁ is negative for one polarisation and positive for another, and that is the widest of several such stretches. But to count as hyperbolic it has to be larger in size than ε₂ in both, and no such range is 0.05 eV wide. Within that stretch it comes nearest at 1.12 eV, where ε is −13 + 20i along a, −0.43 + 32i along b and 10 + 21i along c."]}, "run_times": {"this_property": ["r²SCAN single point with independent-particle optics (14 atoms, 324 k-points, 242 bands, k·p interpolation between the k-points): 8.3 min on 4 vCPUs (Intel Xeon)."]}}